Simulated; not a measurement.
{"formula": "Co4Ni15Ga", "space_group": "P4/mmm", "property": "electric field gradients and quadrupole couplings", "method": {"name": "r²SCAN", "program": "our DFT code", "known_error": "These runs use our DFT code's usual PAW data, as the ground state did."}, "notes": ["The gradients are for atoms at rest. Vzz is the tensor's principal value of largest size. A coupling is the size of eQVzz/h, for the isotope's tabulated quadrupole moment Q (Stone, IAEA, INDC(NDS)-0833, 2021). A site's number counts its element's sites in the structure's order.", "The gradients are those of the magnetic state, whose order, uneven filling of the orbitals or slight distortion can give a site a gradient or an asymmetry that the structure's symmetry forbids. Where it makes a site's atoms differ, the largest is given. An NQR line leaves out the hyperfine field of that order, which would split it.", "The remaining notes are on the crystal's structure and ground state.", "r²SCAN puts the magnetic metals Cr, Fe and Co too low in energy beside many of their compounds, so one that has been made can seem unstable, most of all where that element is among its competing phases.", "r²SCAN can give a metal moments that are too large, or that the real one lacks, and can choose the wrong order."], "caution": "Some of these results are doubtful; see the notes after them.", "structure": {"cell": {"a": 3.492, "c": 17.6}, "sites": [["Co", "2g", 0, 0, 0.2014], ["Co", "2g", 0, 0, 0.4013], ["Ni", "1c", 0.5, 0.5, 0], ["Ni", "2e", 0, 0.5, 0.5], ["Ni", "2h", 0.5, 0.5, 0.2016], ["Ni", "2h", 0.5, 0.5, 0.4002], ["Ni", "4i", 0, 0.5, 0.1028], ["Ni", "4i", 0, 0.5, 0.3015], ["Ga", "1a", 0, 0, 0]], "relaxed_in": "r²SCAN", "starting_structure": "a calculated one from the Alexandria database"}, "values": {"sites": {"Co1": {"Vzz_1e21_V_per_m2": -4.77, "asymmetry": 0.0, "isotope": "59Co", "quadrupole_coupling_size_MHz": 48.4, "highest_NQR_line_MHz": 10.4}, "Co2": {"Vzz_1e21_V_per_m2": -0.64, "asymmetry": 0.0, "isotope": "59Co", "quadrupole_coupling_size_MHz": 6.54, "highest_NQR_line_MHz": 1.4}, "Ni1": {"Vzz_1e21_V_per_m2": -1.03, "asymmetry": 0.0, "isotope": "61Ni", "quadrupole_coupling_size_MHz": 4.03, "highest_NQR_line_MHz": 2.02}, "Ni2": {"Vzz_1e21_V_per_m2": -0.1, "asymmetry": 0.05, "isotope": "61Ni", "quadrupole_coupling_size_MHz": 0.382, "highest_NQR_line_MHz": 0.191}, "Ni3": {"Vzz_1e21_V_per_m2": -0.88, "asymmetry": 0.0, "isotope": "61Ni", "quadrupole_coupling_size_MHz": 3.44, "highest_NQR_line_MHz": 1.72}, "Ni4": {"Vzz_1e21_V_per_m2": 0.18, "asymmetry": 0.0, "isotope": "61Ni", "quadrupole_coupling_size_MHz": 0.702, "highest_NQR_line_MHz": 0.351}, "Ni5": {"Vzz_1e21_V_per_m2": 0.71, "asymmetry": 0.14, "isotope": "61Ni", "quadrupole_coupling_size_MHz": 2.77, "highest_NQR_line_MHz": 1.39}, "Ni6": {"Vzz_1e21_V_per_m2": -0.87, "asymmetry": 0.88, "isotope": "61Ni", "quadrupole_coupling_size_MHz": 3.39, "highest_NQR_line_MHz": 1.9}, "Ga": {"Vzz_1e21_V_per_m2": -0.09, "asymmetry": 0.0, "Vzz_axis": "along c", "isotope": "69Ga", "quadrupole_coupling_size_MHz": 0.372, "highest_NQR_line_MHz": 0.186}}}, "ground_state": {"method": "r²SCAN", "program": "our DFT code", "energy_above_hull_meV_per_atom": 22, "magnetic_order": "ferromagnetic"}, "notes_on_the_results": {"notes": ["At Ga, a coarser mesh of k-points changes the gradient by 9%.", "The gradient at Ni1, Ni2, Ni3, Ni4, Ni5 and Ni6 is less sure than the known error says. In our repeats of gradients over 0.3 × 10²¹ V/m² that passed our other checks, our DFT code's and VASP's sizes differed by over a quarter at 17 of 48 sites of Ni, against 4% of the sites of most other elements.", "At Co1, Co2, Ni1, Ni2, Ni3, Ni4, Ni5 and Ni6, a coarser mesh of k-points may change the gradient by up to a quarter, or by 0.04 × 10²¹ V/m² where it is small.", "Where the asymmetry is near 1, Vzz's sign and axis say little."]}, "run_times": {"this_property": ["Our DFT code, r²SCAN single point with electric field gradients (20 atoms, 900 k-points, spin-polarised): 92 s on 16 vCPUs (Intel Xeon).", "Our DFT code, r²SCAN single point with electric field gradients on a coarser k-mesh as a check (20 atoms, 392 k-points, spin-polarised): 4.5 min on 4 vCPUs (Intel Xeon).", "Together these used 43 vCPU-minutes."]}}